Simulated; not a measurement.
{"formula": "K3CdB5O10", "space_group": "P2_1/c", "property": "relaxed structure and ground state", "method": {"name": "optB86b-vdW", "program": "VASP 6.6.1", "in_general": "The crystal is relaxed with density functional theory in VASP, a plane-wave PAW code, using optB86b-vdW, a nonlocal van der Waals functional, with spin. DFT starts from a learned potential's guess (PET-MAD or PET-OMat) where that lies near the starting structure, and from the starting structure too where the guess goes far. A few collinear magnetic orders are tried wherever a moment survives, and the relaxation keeps the starting symmetry unless such an order lowers it. All this is at 0 K, for perfectly ordered crystals, without zero-point energy, spin–orbit coupling or a Hubbard U. VASP gives the energies, forces and stresses, and our own optimiser moves the atoms and the cell, with the stress corrected for the finite cutoff."}, "values": {"volume_Å3_per_atom": 13.43, "density_g_per_cm3": 2.89, "formation_energy_eV_per_atom": -2.351, "band_gap_eV": 3.92, "least_direct_gap_eV": 3.97, "magnetic_order": "none"}, "structure": {"cell": {"a": 7.52, "b": 18.771, "c": 8.38, "beta": 120.4}, "sites": [["K", "4e", 0.1017, 0.0772, 0.1332], ["K", "4e", 0.1281, 0.0632, 0.6964], ["K", "4e", 0.3118, 0.7471, 0.0764], ["Cd", "4e", 0.4157, 0.588, 0.3653], ["B", "4e", 0.0189, 0.1859, 0.3428], ["B", "4e", 0.269, 0.2168, -0.0142], ["B", "4e", 0.3577, 0.5716, 0.9857], ["B", "4e", 0.3771, 0.565, 0.7009], ["B", "4e", 0.3956, 0.1544, 0.5506], ["O", "4e", 0.0626, 0.2407, 0.8796], ["O", "4e", 0.1673, 0.6667, 0.2932], ["O", "4e", 0.1737, 0.1368, 0.447], ["O", "4e", 0.2759, 0.5452, 0.0836], ["O", "4e", 0.2795, 0.5461, 0.802], ["O", "4e", 0.3259, 0.5275, 0.5449], ["O", "4e", 0.2988, 0.1461, 0.0015], ["O", "4e", 0.4255, 0.2326, 0.5648], ["O", "4e", 0.507, 0.6243, 0.0511], ["O", "4e", 0.5107, 0.6225, 0.7611]], "relaxed_in": "optB86b-vdW", "starting_structure": "a measured one from the Crystallography Open Database", "before_relaxation": {"space_group": "P2_1/c", "cell": {"a": 7.671, "b": 19.177, "c": 8.287, "beta": 120.98}, "sites": [["K", "4e", 0.1346, 0.0781, 0.1411], ["K", "4e", 0.1557, 0.0655, 0.7015], ["K", "4e", 0.2741, 0.7474, 0.0544], ["Cd", "4e", 0.3726, 0.5973, 0.3479], ["B", "4e", 0.0626, 0.1896, 0.3656], ["B", "4e", 0.309, 0.2165, 0.0004], ["B", "4e", 0.3367, 0.5742, 0.9767], ["B", "4e", 0.3502, 0.5694, 0.6865], ["B", "4e", 0.4313, 0.1584, 0.5632], ["O", "4e", 0.108, 0.2398, 0.8995], ["O", "4e", 0.1278, 0.6717, 0.2573], ["O", "4e", 0.213, 0.1415, 0.4584], ["O", "4e", 0.2631, 0.5475, 0.0768], ["O", "4e", 0.2666, 0.5473, 0.794], ["O", "4e", 0.2968, 0.5353, 0.5273], ["O", "4e", 0.3392, 0.1478, 0.0156], ["O", "4e", 0.4624, 0.2343, 0.5782], ["O", "4e", 0.4744, 0.6282, 0.0375], ["O", "4e", 0.4754, 0.6268, 0.7457]]}}, "measured": ["Measured at an unlisted temperature: a = 7.671 Å, b = 19.177 Å, c = 8.287 Å and β = 120.98° (Yu et al., Journal of Solid State Chemistry, 2011; COD 1563216). The relaxed volume is 2.4% smaller. In the measured cell, the relaxed fractional coordinates put the farthest atom 0.34 Å from its measured place."], "notes_on_the_results": {"notes": ["Relaxed K₃CdB₅O₁₀: space group P2_1/c, 76 atoms in the primitive cell, 13.43 Å³ per atom, 2.89 g/cm³", "Neighbours: K1 and K3 have 8 O (7 at 2.60 to 3.03 and 1 at 3.36 to 3.41 Å) [more O from 3.66 Å]. K2 has 7 O at 2.67 to 3.09 Å [1 more O at 3.61 Å]. Cd has 5 O (4 at 2.15 to 2.25 and 1 at 2.75 Å) [CdO₅ trigonal bipyramid; 2 more O at 3.09 to 3.11 Å]. B1, B2, B3 and B4 have 3 O at 1.33 to 1.42 Å. B5 has 4 O (2 at 1.48 and 2 at 1.49 Å). O1 has 2 B at 1.41 and 1.42 Å (120° apart) and 2 K at 3.03 and 3.41 Å. O2 has 1 B at 1.33 Å, 1 Cd at 2.21 Å (B–O–Cd 142°) and 3 K (1 at 2.61, 1 at 2.93 and 1 at 2.96 Å). O3, O8, O9 and O10 have 2 B at 1.38 to 1.49 Å (124 to 125° apart) and 2 K at 2.65 to 2.93 Å. O4 and O7 have 1 B at 1.34 Å, 1 Cd at 2.15 to 2.19 Å (B–O–Cd 114 to 129°) and 2 K at 2.60 to 2.76 Å. O5 has 2 B at 1.42 Å (120° apart) and 3 K (1 at 2.69, 1 at 3.09 and 1 at 3.36 Å). O6 has 1 B at 1.36 Å, 2 Cd at 2.25 and 2.75 Å and 3 K (1 at 2.92, 1 at 2.93 and 1 at 3.04 Å). The shortest K–B distance is 2.96 Å, Cd–B 3.00 Å, K–Cd 3.41 Å, K–K 3.50 Å and Cd–Cd 3.84 Å.", "Formation energy: −2.351 eV per atom, from bcc K (space group Im-3m), hcp Cd (space group P6_3/mmc), α-rhombohedral B (space group R-3m) and O₂ molecules.", "Magnetism: no moments survive from a start with parallel spins.", "Band gap (optB86b-vdW): 3.92 eV, indirect, from a point near k = (0.39, 0.08, −0.4) to Γ. The least direct gap is 3.97 eV, at Γ. Here k is in the reciprocal axes of the conventional cell."]}, "run_times": {"this_calculation": ["The learned potential PET-MAD, first guess at the structure, which DFT may not use (76 atoms): 24 s on 4 vCPUs (Intel Xeon).", "VASP, optB86b-vdW single point, 2 runs (76 atoms): 22 min (24 k-points) and 25 min (9 k-points, spin-polarised, light settings) on 32 vCPUs (AMD EPYC).", "The learned potential PET-OMat, finite-difference Hessian to precondition DFT's relaxation (76 atoms): 23 s on 4 vCPUs (Intel Xeon).", "VASP, optB86b-vdW relaxation (76 atoms, 9 k-points, 9 steps): 64 min on 32 vCPUs (AMD EPYC).", "VASP, optB86b-vdW single point with band energies (76 atoms, 10 k-points, bands at 58 k-points): 50 min on 32 vCPUs (Intel Xeon).", "Together these used 85 vCPU-hours."]}}